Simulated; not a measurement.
{"formula": "Mg2PtCu3", "space_group": "R-3m", "property": "optical response and colour of a metal", "method": {"name": "r²SCAN", "program": "dft", "known_error": "In our tests on 21 metals, its reflectance near 633 nm missed the measured one by 4 percentage points in the median, but by 19 to 28 in copper, TiN and AuAl₂, and in an earlier test by 38 in VN."}, "notes": ["The spectrum is that of independent particles, without local fields or spin–orbit coupling. The free electrons' damping isn't calculated, but taken as 0.1 eV. The transitions between bands are smeared by 0.1 eV, and their lifetimes, which would smooth peaks and dips, are left out.", "A reflectance is a flat surface's at normal incidence, and the colour is that of its mirror reflection in daylight. They and ε are means over polarisations. The film is free-standing and has that mean ε, and the sunlight is AM1.5G. The sphere is far smaller than the wavelength, and a value for a range is a mean over photon energy.", "r²SCAN puts the filled d bands of Cu too high, so any transitions from them begin too low, in a true metal by some tenths of an eV.", "The lowest plasmon is taken as the first energy at which ε₁ rises through zero with an ε₂ under 2, or under 5 if that zero is sharp. The strongest peak of energy loss can lie far higher. Over 8 eV ε₁ often grazes zero, so the plasmon can be many eV wide, and another zero could have counted. Its energy hasn't been tested against measurement."], "values": {"unscreened_plasma_energy_of_free_electrons_eV": 5.03, "least_unscreened_plasma_energy_over_polarisations_eV": 3.59, "polarisation_of_plasmon_and_onset": "across c", "lowest_plasmon_eV": 9.86, "interband_onset_eV": null, "reflectance_percent": {"450 nm": 58, "550 nm": 62, "633 nm": 73, "650 nm": 74}, "permittivity_at_633_nm": {"ε1": -14, "ε2": 12}, "interband_ε2": {"0.5 eV": 94, "0.75 eV": 92, "1 eV": 47, "1.25 eV": 37, "1.5 eV": 26, "2 eV": 11, "3 eV": 8.5, "5 eV": 5.1}, "plasmonic_quality_−ε1/ε2_at_633_nm": 1.2, "colour_CIELAB": {"L*": 84, "a*": 5, "b*": 5, "C*": 7}, "sunlight_absorbed_by_an_opaque_piece_percent": 29, "daylight_through_a_10_nm_film_percent": 34, "width_of_hyperbolic_range_eV": 0.0, "absorption_of_a_small_sphere_in_water_um2_per_um3": {"400 to 700 nm": 22, "700 to 1350 nm": 3.1}, "mean_interband_ε2_from_800_to_2500_nm": 60}, "structure": {"cell": {"a": 4.854, "c": 12.926}, "sites": [["Mg", "6c", 0, 0, 0.3736], ["Pt", "3a", 0, 0, 0], ["Cu", "9d", 0.5, 0, 0.5]], "relaxed_in": "r²SCAN", "starting_structure": "a guess, made by putting other elements into another crystal's structure, and relaxing or resizing it with learned potentials"}, "ground_state": {"method": "r²SCAN", "program": "dft", "energy_above_hull_meV_per_atom": 0, "magnetic_order": "none"}, "notes_on_the_results": {"notes": ["The free electrons' plasma energy is 5.03 eV (5.6 across c and 3.6 along c). The plasmon is given for light polarised across c, where the crystal conducts best. With the transitions between bands, the lowest plasmon lies at 9.86 eV, where that polarisation's ε₁ rises through zero and ε₂, with the free electrons' part, is 2.0.", "Up to 8 eV, the mean ε₂ of the transitions between bands has a local peak of 111 at 0.6 eV. For light polarised across c, the ε₂ of the transitions between bands is already over 1 at 0.3 eV, the lowest energy that is looked at, so no onset is given. A clear window, in which it stays under 1 just above the plasmon, is looked for only where the plasmon lies under 5 eV.", "At 633 nm, depending on the polarisation, it reflects 76% across c and 67% along c, a contrast of 9 points.", "The absorption of a small sphere of it in water has no strong, clear peak between 0.5 and 5 eV, but rises to 88 μm² per μm³ by 5 eV. The sphere's plasmon needs ε₁ near −3.5 and a small ε₂.", "From 0.36 eV to 0.82 eV, ε₁ is negative for one polarisation and positive for another. But to count as hyperbolic it has to be larger in size than ε₂ in both, and no such range is 0.05 eV wide. Within that stretch it comes nearest at 0.42 eV, where ε is −54 + 113i across c and 27 + 58i along c."]}, "run_times": {"this_property": ["r²SCAN single point with independent-particle optics (6 atoms, 9×9×9 k-mesh, 81 bands, k·p interpolation between the k-points): 54 s on 4 vCPUs (AMD EPYC)."]}}